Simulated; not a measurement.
{"formula": "VNi15In4", "space_group": "P4/mmm", "property": "electric field gradients and quadrupole couplings", "method": {"name": "r²SCAN", "program": "our DFT code", "known_error": "In our tests on 74 crystals, none a known magnet or with a U, 83 quadrupole couplings lay typically 10% from the measured ones, but small ones can be far off, and in four salts with nearly degenerate d orbitals Fe's Mössbauer splittings were mostly 1.6 to 3 times too large."}, "notes": ["The gradients are for atoms at rest. Vzz is the tensor's principal value of largest size. A coupling is the size of eQVzz/h, for the isotope's tabulated quadrupole moment Q (Stone, IAEA, INDC(NDS)-0833, 2021). A site's number counts its element's sites in the structure's order.", "Spin–orbit coupling is left out, which can move the gradients at and beside In. In our tests it moved some heavy elements' by next to nothing, and Bi's in Bi₂Se₃ by over half.", "The gradients are those of the magnetic state, whose order, uneven filling of the orbitals or slight distortion can give a site a gradient or an asymmetry that the structure's symmetry forbids. Where it makes a site's atoms differ, the largest is given. An NQR line leaves out the hyperfine field of that order, which would split it."], "caution": "Some of these results are doubtful; see the notes after them.", "values": {"sites": {"V": {"Vzz_1e21_V_per_m2": 0.76, "asymmetry": 0.0, "isotope": "51V", "quadrupole_coupling_size_MHz": 0.952, "highest_NQR_line_MHz": 0.204}, "Ni1": {"Vzz_1e21_V_per_m2": -4.17, "asymmetry": 0.0, "isotope": "61Ni", "quadrupole_coupling_size_MHz": 16.3, "highest_NQR_line_MHz": 8.17}, "Ni2": {"Vzz_1e21_V_per_m2": -0.38, "asymmetry": 0.72, "isotope": "61Ni", "quadrupole_coupling_size_MHz": 1.49, "highest_NQR_line_MHz": 0.805}, "Ni3": {"Vzz_1e21_V_per_m2": -1.93, "asymmetry": 0.0, "isotope": "61Ni", "quadrupole_coupling_size_MHz": 7.56, "highest_NQR_line_MHz": 3.78}, "Ni4": {"Vzz_1e21_V_per_m2": -0.54, "asymmetry": 0.0, "isotope": "61Ni", "quadrupole_coupling_size_MHz": 2.11, "highest_NQR_line_MHz": 1.06}, "Ni5": {"Vzz_1e21_V_per_m2": -3.41, "asymmetry": 0.52, "isotope": "61Ni", "quadrupole_coupling_size_MHz": 13.4, "highest_NQR_line_MHz": 6.97}, "Ni6": {"Vzz_1e21_V_per_m2": -1.04, "asymmetry": 0.64, "isotope": "61Ni", "quadrupole_coupling_size_MHz": 4.09, "highest_NQR_line_MHz": 2.18}, "In1": {"Vzz_1e21_V_per_m2": 0.61, "asymmetry": 0.0, "Vzz_axis": "along c", "isotope": "115In", "quadrupole_coupling_size_MHz": 11.4, "highest_NQR_line_MHz": 1.9}, "In2": {"Vzz_1e21_V_per_m2": -0.41, "asymmetry": 0.0, "Vzz_axis": "along c", "isotope": "115In", "quadrupole_coupling_size_MHz": 7.64, "highest_NQR_line_MHz": 1.27}}}, "structure": {"cell": {"a": 3.663, "c": 18.269}, "sites": [["V", "1a", 0, 0, 0], ["Ni", "1c", 0.5, 0.5, 0], ["Ni", "2e", 0, 0.5, 0.5], ["Ni", "2h", 0.5, 0.5, 0.193], ["Ni", "2h", 0.5, 0.5, 0.3972], ["Ni", "4i", 0, 0.5, 0.0889], ["Ni", "4i", 0, 0.5, 0.2955], ["In", "2g", 0, 0, 0.1935], ["In", "2g", 0, 0, 0.3976]], "relaxed_in": "r²SCAN", "starting_structure": "a guess, made by putting other elements into a known structure and scaling its cell"}, "ground_state": {"method": "r²SCAN", "program": "our DFT code", "energy_above_hull_meV_per_atom": 45, "magnetic_order": "ferromagnetic", "kind_of_order_is_decided_in_this_method": false}, "notes_on_the_results": {"notes": ["By Löwdin's projections, In1's p orbital along the axis of Vzz holds 0.89 electrons, and the two across it 0.86 each on average; In2's p orbital along the axis of Vzz holds 0.87 electrons, and the two across it 0.85 each on average. These counts move charge from anions to cations, so they compare only between sites with like neighbours, and to about 0.03 electron. In our tests an imbalance of under 0.2 electron followed the gradient poorly.", "The gradient at Ni1, Ni2, Ni3, Ni4, Ni5 and Ni6 is less sure than the known error says. In our repeats of gradients over 0.3 × 10²¹ V/m² that passed our other checks, our DFT code's and VASP's sizes differed by over a quarter at 17 of 48 sites of Ni and 12 of 44 of Ir, against 4% of all others.", "At V, Ni1, Ni2, Ni3, Ni4, Ni5 and Ni6, a coarser mesh of k-points may change the gradient by up to a quarter, or by 0.04 × 10²¹ V/m² where it is small.", "The remaining notes are on the crystal's structure and ground state.", "The magnetic order is undecided, since the lowest states are too close to rank with confidence. DFT often gives a metal weak moments that the real one lacks, so this one's may not be real."]}, "run_times": {"this_property": ["Our DFT code, r²SCAN single point with electric field gradients, 2 runs (20 atoms, spin-polarised): 2.2 min (392 k-points) and 3.0 min (864 k-points) on 16 vCPUs (Intel Xeon).", "Our DFT code, r²SCAN single point (20 atoms, 900 k-points, spin-polarised): 2.9 min on 16 vCPUs (Intel Xeon).", "Together these used 2.2 vCPU-hours."]}}